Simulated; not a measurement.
{"formula": "In2AlN3", "space_group": "Cmc2_1", "property": "point defect", "of": {"defect": "Mg on Al's site"}, "method": {"name": "r²SCAN supercell at one k-point, searched from several starting structures in PBEsol, corrected for its size, and set against HSE06's band edges", "program": "VASP 6.6.1, with our DFT code for the band edges and the permittivity, and pydefect 0.10.1 for the correction", "known_error": "Twenty-four acceptors' levels were 0.26 eV from measured ones on average, and mostly too deep, and localised holes were up to 0.8 eV too deep; formation energies were 0.5 eV off for Schottky and Frenkel pairs, nearly all in halides, and a like calculation of neutral oxygen vacancies was 0.8 eV off."}, "notes": ["Charges from +1 to −1 were calculated, in a supercell of 72 atoms whose images lie 10.2 Å apart. There, at one mean-value k-point, away from Γ, VASP relaxed eleven defect structures with PBEsol, and then, with r²SCAN, the best at each charge that the defect held. A relaxation stops, often at its first step in the second functional, once it is predicted to gain under 4 meV more in the first or 8 meV in the second, and that gain is counted. One that runs out of steps may have up to 50 meV left. The size correction (after Kumagai and Oba) uses a static permittivity of 10.5 to 12.1 by axis.", "Only the nearest neighbours are listed, so longer bonds may be left out.", "The remaining notes are on the crystal's structure and ground state.", "The gap in r²SCAN is typically 20 to 30% too narrow, by our tests."], "caution": "Some of these results are doubtful; see the notes after them.", "structure": {"cell": {"a": 10.206, "b": 5.874, "c": 5.442}, "sites": [["In", "8b", 0.1619, 0.1736, 0], ["Al", "4a", 0, 0.341, 0.4976], ["N", "4a", 0, 0.3681, 0.1487], ["N", "8b", 0.1512, 0.1817, 0.601]], "relaxed_in": "r²SCAN", "starting_structure": "a calculated one from the Alexandria database"}, "values": {"host_band_gap_eV": 2.06, "stable_charges": [0, -1], "further_charges_may_be_stable": true, "transition_levels": [{"charges": "0/-1", "above_valence_band_eV": 0.58, "below_conduction_band_eV": 1.48}], "formation_energy_with_fermi_level_at_valence_band_top_eV": {"0": 1.97, "-1": 2.54}, "formation_energy_with_fermi_level_in_mid_gap_eV": 1.51, "growth_for_these_energies": {"chemical_potentials_from_elements_at_0_K_eV": {"Mg": -1.4, "Al": -3.06}, "in_equilibrium_with": ["the phases into which the crystal would decompose, in its place", "elemental In", "solid AlN from the Materials Project", "solid InN from the Materials Project", "solid Mg₃N₂ from the Materials Project"]}, "unpaired_electrons": {"0": 1, "-1": 0}}, "ground_state": {"method": "r²SCAN", "program": "our DFT code", "energy_above_hull_meV_per_atom": 12, "magnetic_order": "none"}, "notes_on_the_results": {"notes": ["Aligned by the mean electrostatic potential, HSE06's valence-band top lies 0.55 eV below r²SCAN's, and its conduction-band bottom 0.13 eV above r²SCAN's, whose gap is 1.38 eV with the supercell's settings. Unless it is said below, a deep level stays put while those edges move, so its depth changes by that edge's shift.", "At the level (0/−1) the hole is localised on a single N (one with 3 In and 1 Mg neighbours), though it is at the point of spreading. Its energy is taken from the orbital that it empties, in the distorted cell with that orbital filled, since r²SCAN would spread it out, and moves with the valence-band top from r²SCAN to HSE06. In our tests holes that spread this far over their neighbours came out 0.2 to 0.3 eV too deep in a cell of the usual size. It isn't known whether the defect can turn positive, since no starting structure put a second hole into the first one's distortion.", "At a charge of −1, it has 4 N at 2.02 Å, where Al had 4 N at 1.90 Å. At a charge of 0 the defect has the localised hole. 43% of its orbital is on one N, with 14% in all on two more N nearby. The first N's bond to Mg, of 2.02 Å, lengthens by 0.15 Å, and its 3 bonds to In, of 2.12 Å, lengthen by 0.04 Å.", "By these energies the crystal can't form from N₂ at 1000 K and 1 bar (−1.03 eV for N), so, of the growths that its competing phases allow, the one that needs the least of that gas is taken, whether or not it is the best. These energies put the crystal 12 meV per atom above its competing phases of other formulas, which is within the functional's error, so it is taken as level with them, which narrows the chemical potentials' range or fixes them.", "The following capture's numbers are only for information, and aren't settled, since the carrier is loosely trapped, and in GaN such a one's emission came out 0.8 eV too low. At a charge of 0 the defect can capture an electron from the conduction-band bottom, which frees 1.48 eV. The atoms then move, by 1.9 amu^½ Å in mass-weighted distance, and give 0.45 eV to phonons, so the emission peaks at 1.03 eV. Of that relaxation, 0.14 eV is the correction for the cell's size, mostly for the ions' polarisation beyond it. The motion and its forces are only those within the cell. By the forces that set off that motion, the phonons' mean energy is 50 meV, and so the Huang–Rhys factor is 9.0. That makes the band 0.36 eV wide at half its height in the cold, and 0.41 eV at 300 K. The two states' parabolas cross 0.58 eV up, which is the classical barrier to capture without light. Any error in HSE06's gap passes into these energies."]}, "run_times": {"this_property": ["Our DFT code, r²SCAN single point (12 atoms, 72 k-points): 8 s on 4 vCPUs (Intel Xeon Platinum 8259CL).", "Our DFT code, HSE06 single point with band energies (12 atoms, 90 k-points, bands at 1 k-point): 50 s on 16 vCPUs (AMD EPYC).", "Our DFT code, r²SCAN single point with band energies (12 atoms, 150 k-points, bands at 4 k-points): 12 s on 4 vCPUs (AMD EPYC).", "Our DFT code, r²SCAN DFPT Γ-point phonons, permittivity and Born charges with their ground state (12 atoms, 144 k-points, 576-point k-mesh for the density and further k-points of its own for the field's response): 8.1 min on 4 vCPUs (Intel Xeon 6975P-C).", "pydefect, finite-size charge corrections, 15 runs: 2 to 3 s each on 4 vCPUs (Intel Xeon), summing to 31 s.", "Its runs, timed or not, include those on the perfect crystal, and any on an element, but not those behind its hull of competing phases."]}}